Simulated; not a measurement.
{"material": "amorphous Al₆₅Si₁₉B₁₆ oxynitride with 38% N", "nominal_atomic_percent": {"Al": 27.77, "B": 6.84, "N": 21.76, "O": 35.51, "Si": 8.12}, "how_its_cells_were_made": "The learned potential PET-MAD-S 1.6 cooled 6 melts of about 101 atoms (starting temperature 3300 to 4300 K) at 92 to 120 K/ps, with its pressure corrected to DFT's, to 45% of their starting temperature, and then to 300 K in a few ps. VASP, in r²SCAN+rVV10 without spin, then relaxed each glass's atoms and volume at 0 K. Springs kept the hot anions from pairing. So fast a quench leaves more disorder than a real glass has, and the composition may really crystallise or unmix.", "caution": "Some of these results are doubtful; see the notes after them.", "cell": "Number 3 of 6. One cell's values scatter about the glass's.", "atoms_in_the_cell": {"Al": 28, "B": 6, "N": 22, "O": 36, "Si": 9}, "structure": {"method": "A learned potential's quench, last relaxed in r²SCAN+rVV10 by our DFT code.", "cubic_cell_side_angstrom": 10.428, "positions_angstrom": {"Al": [[9.99, 9.59, 2.7], [2.03, 8.18, 4.67], [5.86, 9.98, 1.38], [1.14, 1.02, 1.06], [0.48, 7.16, 0.94], [5.04, 9.44, 8.08], [5.41, 10.41, 4.55], [5.31, 8.13, 5.95], [8.21, 8.37, 7.55], [1.63, 2.07, 3.42], [7.93, 8.54, 4.48], [2.85, 0.2, 6.06], [0.05, 9.56, 5.65], [9.17, 6.27, 3.03], [5.95, 7.63, 0.25], [9.85, 6.11, 9.2], [1.95, 4.17, 0.78], [8.22, 1.19, 5.14], [7.27, 5.44, 8.6], [9.16, 1.57, 1.72], [1.51, 5.23, 4.17], [5.86, 1.23, 6.72], [6.07, 6.02, 3.84], [10.35, 2.75, 5.95], [4.55, 6.63, 8.55], [1.95, 4.74, 8.16], [3.68, 5.93, 6.04], [1.24, 2.28, 8.45]], "B": [[7.7, 3.79, 4.81], [2.38, 0.3, 8.96], [3.63, 5.56, 2.06], [9.73, 4.4, 1.11], [4.23, 7.8, 2.6], [2.08, 3.59, 5.66]], "N": [[6.82, 4.33, 3.94], [1.12, 3.35, 4.57], [4.58, 8.51, 1.3], [7.24, 8.94, 0.57], [4.7, 6.42, 2.64], [3.75, 5.11, 7.81], [5.93, 5.92, 9.84], [8.68, 4.83, 1.98], [8.92, 9.72, 8.61], [2.45, 10.25, 1.57], [9.74, 2.96, 0.64], [0.34, 5.33, 0.63], [9.96, 0.81, 6.1], [5.15, 3.26, 9.4], [9.69, 10.33, 0.95], [1.46, 3.37, 6.94], [4.63, 10.11, 6.27], [3.46, 8.56, 3.58], [3.69, 4.88, 0.81], [9.8, 2.14, 8.34], [8.64, 3.05, 5.36], [2.74, 0.83, 4.28]], "O": [[7.55, 2.09, 9.69], [2.39, 0.88, 7.71], [6.49, 8.53, 7.26], [6.44, 1.27, 4.95], [0.19, 1.13, 2.79], [9.87, 7.77, 2.25], [7.63, 0.99, 6.96], [7.67, 6.96, 3.73], [2.36, 5.39, 2.62], [2.04, 7.78, 0.48], [8.56, 10.06, 3.81], [9.72, 7.74, 10.14], [8.39, 6.74, 8.2], [4.95, 0.15, 2.88], [5.27, 6.44, 5.34], [4.83, 2.62, 6.79], [8.68, 4.53, 9.19], [6.18, 3.92, 1.34], [3.16, 4.35, 5.28], [4.04, 7.55, 7.08], [5.53, 1.03, 0.6], [7.79, 2.19, 2.55], [6.35, 4.68, 7.37], [4.99, 8.16, 9.28], [3.19, 9.73, 9.39], [8.99, 8.53, 5.94], [1.85, 3.57, 9.5], [0.6, 9.05, 4.04], [5.6, 0.67, 8.5], [0.83, 6.01, 8.24], [1.48, 0.96, 9.74], [1.91, 2.59, 1.71], [6.23, 8.86, 4.59], [1.76, 9.21, 6.15], [10.36, 5.88, 4.16], [2.23, 6.56, 5.21]], "Si": [[5.94, 1.77, 9.7], [3.05, 9.02, 0.55], [8.95, 2.92, 9.57], [8.84, 9.24, 10.3], [4.98, 3.86, 7.78], [9.09, 0.74, 7.68], [3.28, 10.22, 3.04], [5.21, 4.49, 0.18], [7.4, 3.77, 2.39]]}}, "density": {"method": "The volume that VASP's r²SCAN+rVV10 gave after the learned potential's quench.", "known_error": "It was 4% from the measured density (root mean square) in 45 oxide glasses and dense films.", "g_per_cm3": 2.87}, "thermal_conductivity": {"method": "Calculated by the harmonic theory of Allen and Feldman, in r²SCAN+rVV10 without spin, by our plane-wave PAW DFT code. That relaxed the cell's atoms again at its volume, to 0.003 eV/Å, and found its force constants by perturbation theory, at 500 eV and Γ. They were interpolated to 4×4×4 wavevectors, with the long-ranged forces of the Born charges. A mode's diffusivity sums its couplings to the others by the heat flux, and we gave that sum's delta function a Gaussian's standard deviation of 1.7 meV, which is four spacings of the lower half of the modes. The modes have Bose–Einstein statistics, and the structure is frozen at every temperature. Anharmonicity, the long free paths of sound waves, any electrons' heat and a film's interfaces are left out.", "known_error": "It usually reads low, and it failed its check on films. For about 55 bulk oxide glasses at room temperature, it gave a median 0.8 of the measured value, and 0.65 to 1.1 for eight in ten. About a quarter of those were measured as diffusivities, which we multiplied by our own heat capacities. For 19 oxide and nitride films the median was 0.8 too, but that range was 0.5 to 1.6, and it predicted the changes between one laboratory's films no better than assuming none. In–Zn and In–Ga–Zn oxides read 0.45 to 0.75, and no oxide of Hf or Zr could be checked. Other temperatures are nearly unchecked, and the cold values can be much lower still, as Si₃N₄'s was at 100 K.", "at_300_k_w_per_m_k": 1.24, "along_x_y_and_z_at_300_k_w_per_m_k": [1.22, 1.26, 1.22], "by_temperature_w_per_m_k": {"100 K": 0.489, "150 K": 0.759, "200 K": 0.966, "250 K": 1.12, "300 K": 1.24, "400 K": 1.39, "500 K": 1.48, "600 K": 1.53}}, "dielectric_response": {"method": "Perturbation theory in r²SCAN+rVV10 by our DFT code, on a shifted 2×2×2 mesh, with the ions' part from the harmonic modes at Γ. One soft mode can dominate that part in a cell.", "known_error": "These weren't themselves checked against measurements. In 356 oxide cells both constants were a median 2% above those of a method in VASP, whose static constant erred by about 25% against measured oxides. That one was 1.6 to 1.8 times too high for five of nine films with much La or Zr, and only 0.4 to 0.6 of the four highest measured constants, those of Nb₂O₅, SrTa₂O₆, LaLuO₃ and a bismuth borate.", "electronic_dielectric_constant": 3.15, "static_dielectric_constant": 7.86, "mean_born_charges_e": {"Al": 2.74, "B": 1.92, "N": -2.21, "O": -1.89, "Si": 3.15}}, "notes_on_the_results": {"caution": ["In this cell, as last relaxed in r²SCAN+rVV10 by our DFT code, boron has only two neighbours within 2 Å at 1 of 6 sites. The learned potential's fast quench often leaves such atoms, which a real glass needn't have. In r²SCAN+rVV10, cells with them typically have a harmonic mode at 1,800 to 2,100 cm⁻¹, which cells without them lack."]}, "run_times": ["r²SCAN+rVV10 relaxation, perturbation theory with a field and Allen–Feldman sums in our DFT code (101 atoms): 335 s on 16 vCPUs (AMD EPYC)."]}